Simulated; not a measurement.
{"material": "amorphous Ca₀.₉Hf₀.₁O₁.₁ on monolayer WS₂", "family": "amorphous insulators on monolayer channels", "design": {"channel": "WS2", "host": "Ca", "guest": "Hf", "share": 0.1, "nitrogen": 0}, "what": "one periodic stack of partly crystallised Ca₀.₉Hf₀.₁O₁.₁ and monolayer WS₂, with two interfaces", "formula": "Ca52Hf6W12H8O68S24", "method": "A stack is periodic, with one perfect trigonal prismatic sheet of 12 formula units between the two faces of a film of the insulator. The film was melted and quenched alone by the learned potential PET-MAD, with every mass set to 25 u, and four hydrogens on each face, which extra anions balance (two H₂O in an oxide). Restraints kept it within 21 Å, the anions apart, and each hydrogen on an anion near its face. That potential, with D3's dispersion, laid the sheet on the film and set the stack's height. Then r²SCAN+rVV10 relaxed its atoms for up to about eight steps at Γ, and r²SCAN at one other k-point lined up the sheet and the film's middle by the potentials at their atoms. The insulator's edges are medians over 6 cells of the glass alone, which PET-MAD quenched and r²SCAN relaxed. They are from PBE0 with 1/ε∞ of exact exchange, in one snapshot of PET-MAD's zero-point and 300 K vibrations. The sheet is cut from the 2H crystal, as r²SCAN+rVV10 relaxes that. Its edges are the free sheet's in HSE06, each moved as spin–orbit coupling moves r²SCAN's. The code is our DFT code, but for the crystal, the spin–orbit shifts and the glass's ε∞, which are VASP's.", "check_against_measurements": {"summary": "This method failed its check, against 20 barriers for holes by photoemission on MoS₂ and WS₂ of one or more layers. A change of insulator was 1.31 eV off (root mean square), where 0.5 was allowed and predicting no change gives 1.28. The values were 1.0 eV off, and the worst, one each of TiO₂ and ZnO, 2.5 eV. Three changes of channel on silica were 0.95 eV off, against 0.57. Six conduction edges by internal photoemission were from 0.4 eV too low to 1.4 eV too high. These figures are from before hydrogen was tethered to the anions in the melt. The channel's gap, which the barrier for electrons subtracts, is unchecked, as are the density, the permittivity and the bonds.", "properties": {}}, "caveats": ["The barriers rest on the dipoles of the film's faces, which the potential and the assumed amount of hydrogen set, and the standard errors leave that out. The potential feels no long-range field, and nothing keeps a film unpolarised. So a stack's barriers are for the film's middle, between faces whose own can differ by 2 eV. An insulator that is grown on a sheet may meet it quite differently, and its screening of the sheet's gap isn't included.", "A stack has a gap if r²SCAN gives it over 0.3 eV at its one k-point. The others are averaged in, and the mean is unsound if they are the majority.", "By our own rule, a cell is partly crystallised if its cations' strongest Bragg peak is over half a perfect crystal's. Glassy ones have 0.15 to 0.4 of it, and some lie between.", "The hybrid's gaps of these glasses can miss those of real films by about 2 eV either way. Silica's is 9.9 eV against a measured 8.9 (Afanas'ev and Stesmans, 2000).", "The quick quench leaves defects in some films, such as molecules of water, or silicon with under four anions."], "caution": "Some of these results are doubtful; see the notes after them.", "this_stack": {"electron_barrier_ev": 2.344, "hole_barrier_ev": 0.484, "r2scan_gap_at_one_k_point_ev": 0.675}, "mean_of_all_stacks": {"electron_barrier_ev": 2.823, "hole_barrier_ev": 0.002, "percent_with_a_gap": 93.75}, "partly_crystallised": true, "strongest_bragg_peak_of_the_cations": 0.785, "closest_pair_across_without_hydrogen": {"atoms": "S–O", "angstrom": 2.92}, "hydrogens_on_no_anion": 0, "oxygens_with_two_or_more_hydrogens": 0, "quench_ps": 15.3, "structure_from_learned_potential": {"lattice_angstrom": [[10.97, 0.0, 0.0], [-5.485, 9.5, 0.0], [0.0, 0.0, 25.904]], "sites_fractional": [["W", 0.1713, 0.6689, 0.0504], ["S", 0.8369, 0.3344, 0.9909], ["S", 0.8384, 0.3371, 0.1115], ["W", 0.338, 0.0021, 0.0515], ["S", 0.0042, 0.6681, 0.99], ["S", 0.0036, 0.6693, 0.1102], ["W", 0.1699, 0.1677, 0.0511], ["S", 0.8366, 0.8357, 0.9902], ["S", 0.8391, 0.8363, 0.1113], ["W", 0.3376, 0.5017, 0.0514], ["S", 0.004, 0.1686, 0.9904], ["S", 0.0043, 0.1694, 0.1111], ["W", 0.5045, 0.8345, 0.0515], ["S", 0.1716, 0.5016, 0.9905], ["S", 0.1712, 0.5032, 0.1108], ["W", 0.5053, 0.3361, 0.0528], ["S", 0.1725, 0.0025, 0.9903], ["S", 0.1702, 0.001, 0.1108], ["W", 0.6712, 0.669, 0.051], ["S", 0.3392, 0.3339, 0.9924], ["S", 0.336, 0.3345, 0.1122], ["W", 0.8378, 0.0021, 0.0513], ["S", 0.5036, 0.6677, 0.9908], ["S", 0.5041, 0.6676, 0.1118], ["W", 0.6722, 0.1692, 0.0521], ["S", 0.3389, 0.8361, 0.991], ["S", 0.3381, 0.8358, 0.111], ["W", 0.8368, 0.5018, 0.0506], ["S", 0.5069, 0.1714, 0.993], ["S", 0.5039, 0.1677, 0.1123], ["W", 0.0038, 0.8355, 0.05], ["S", 0.6691, 0.5008, 0.9909], ["S", 0.6726, 0.5041, 0.1117], ["W", 0.0043, 0.3357, 0.0507], ["S", 0.6703, 0.0017, 0.9917], ["S", 0.6714, 0.0021, 0.112], ["O", 0.6265, 0.2584, 0.3848], ["Ca", 0.3204, 0.2097, 0.2395], ["Ca", 0.6, 0.5496, 0.2432], ["Ca", 0.9757, 0.977, 0.5526], ["Hf", 0.8434, 0.6971, 0.3149], ["Ca", 0.1117, 0.0361, 0.3335], ["O", 0.399, 0.5123, 0.7745], ["O", 0.3207, 0.9695, 0.6703], ["Ca", 0.9565, 0.456, 0.7012], ["Hf", 0.4399, 0.5551, 0.4714], ["Ca", 0.3746, 0.4108, 0.3495], ["O", 0.4101, 0.0649, 0.8854], ["Hf", 0.7281, 0.623, 0.5308], ["Ca", 0.3449, 0.1024, 0.7516], ["O", 0.5179, 0.511, 0.5439], ["Ca", 0.6986, 0.9184, 0.494], ["O", 0.9157, 0.3485, 0.4289], ["O", 0.2881, 0.6102, 0.6119], ["Ca", 0.4615, 0.309, 0.8727], ["O", 0.368, 0.9141, 0.3547], ["O", 0.8461, 0.7093, 0.7385], ["O", 0.7004, 0.1053, 0.5366], ["Ca", 0.9964, 0.5274, 0.2468], ["O", 0.5801, 0.8866, 0.2853], ["Ca", 0.143, 0.4603, 0.4057], ["Hf", 0.2014, 0.9144, 0.4897], ["Ca", 0.4773, 0.0113, 0.5624], ["O", 0.4207, 0.3675, 0.4401], ["O", 0.0262, 0.3616, 0.2145], ["Ca", 0.0723, 0.8876, 0.2209], ["O", 0.353, 0.7232, 0.859], ["Ca", 0.517, 0.6982, 0.5955], ["Ca", 0.1958, 0.3081, 0.8025], ["O", 0.9612, 0.7586, 0.5121], ["O", 0.3956, 0.6139, 0.403], ["Ca", 0.5065, 0.6282, 0.8448], ["Ca", 0.5228, 0.4065, 0.6345], ["O", 0.7109, 0.4377, 0.4959], ["O", 0.9555, 0.1449, 0.807], ["O", 0.6348, 0.5055, 0.8363], ["O", 0.6693, 0.6716, 0.4595], ["Ca", 0.6517, 0.4724, 0.4075], ["O", 0.8522, 0.8878, 0.352], ["O", 0.7242, 0.1303, 0.8746], ["O", 0.3362, 0.2064, 0.3261], ["O", 0.06, 0.088, 0.2565], ["Ca", 0.7743, 0.3421, 0.5758], ["O", 0.323, 0.4193, 0.8804], ["O", 0.0874, 0.5207, 0.3287], ["Ca", 0.2319, 0.636, 0.5296], ["O", 0.9422, 0.8643, 0.8507], ["O", 0.1815, 0.7252, 0.4544], ["Ca", 0.6954, 0.199, 0.4575], ["O", 0.1635, 0.7193, 0.2149], ["Ca", 0.8676, 0.6368, 0.821], ["O", 0.0875, 0.6698, 0.6589], ["O", 0.2938, 0.3254, 0.6344], ["Ca", 0.8881, 0.1143, 0.3924], ["O", 0.5409, 0.3475, 0.2111], ["O", 0.0019, 0.524, 0.5521], ["O", 0.292, 0.177, 0.8207], ["O", 0.2261, 0.8282, 0.562], ["O", 0.2137, 0.0865, 0.5264], ["Ca", 0.1615, 0.3638, 0.5841], ["O", 0.1997, 0.8504, 0.7884], ["Ca", 0.2215, 0.093, 0.6339], ["O", 0.4628, 0.7385, 0.505], ["Ca", 0.944, 0.5466, 0.4686], ["Ca", 0.0744, 0.294, 0.2885], ["Ca", 0.1975, 0.6422, 0.7893], ["O", 0.2345, 0.4364, 0.4944], ["Ca", 0.8224, 0.2418, 0.7974], ["O", 0.9494, 0.4912, 0.7882], ["Ca", 0.0819, 0.8325, 0.7159], ["Ca", 0.9041, 0.8304, 0.4303], ["Ca", 0.6097, 0.0691, 0.3326], ["O", 0.9297, 0.0275, 0.4693], ["O", 0.8428, 0.1816, 0.3158], ["O", 0.5194, 0.8998, 0.6288], ["Ca", 0.576, 0.1513, 0.6806], ["O", 0.8044, 0.2658, 0.6529], ["Ca", 0.5916, 0.8696, 0.7328], ["Ca", 0.5127, 0.9601, 0.836], ["O", 0.0537, 0.8132, 0.3041], ["Ca", 0.4543, 0.2769, 0.5184], ["O", 0.6574, 0.858, 0.8155], ["O", 0.3017, 0.0091, 0.2277], ["Ca", 0.1364, 0.7386, 0.3652], ["O", 0.5907, 0.0728, 0.76], ["Hf", 0.0169, 0.6985, 0.5911], ["O", 0.8097, 0.5164, 0.2845], ["O", 0.6192, 0.5833, 0.335], ["Hf", 0.313, 0.7857, 0.6541], ["O", 0.5176, 0.3032, 0.709], ["Ca", 0.8489, 0.3883, 0.3478], ["Ca", 0.8366, 0.9925, 0.8722], ["Ca", 0.8979, 0.9315, 0.7718], ["O", 0.889, 0.6297, 0.3907], ["O", 0.344, 0.4442, 0.2628], ["Ca", 0.3919, 0.1184, 0.3899], ["Ca", 0.7956, 0.7661, 0.6603], ["Ca", 0.4182, 0.8393, 0.4293], ["O", 0.1283, 0.2603, 0.377], ["O", 0.7992, 0.9607, 0.6926], ["O", 0.1249, 0.0553, 0.7175], ["Ca", 0.162, 0.1976, 0.4579], ["O", 0.8053, 0.7636, 0.2475], ["Ca", 0.6023, 0.7746, 0.3545], ["Ca", 0.0166, 0.1706, 0.6922], ["Ca", 0.3253, 0.5058, 0.6948], ["O", 0.5292, 0.2251, 0.5896], ["Ca", 0.3563, 0.8676, 0.2634], ["O", 0.7422, 0.8037, 0.5631], ["O", 0.1506, 0.9719, 0.4222], ["O", 0.5655, 0.6166, 0.668], ["O", 0.6504, 0.9828, 0.4133], ["O", 0.0165, 0.867, 0.6205], ["Ca", 0.7715, 0.0595, 0.6181], ["O", 0.3487, 0.7274, 0.7193], ["Ca", 0.1757, 0.9635, 0.8555], ["Ca", 0.5953, 0.5089, 0.7501], ["O", 0.104, 0.3862, 0.7234], ["O", 0.0009, 0.1469, 0.6027], ["Ca", 0.8143, 0.975, 0.2633], ["O", 0.797, 0.5768, 0.5984], ["O", 0.4107, 0.0291, 0.4768], ["H", 0.3084, 0.4911, 0.2414], ["H", 0.0171, 0.3063, 0.1847], ["H", 0.1971, 0.7234, 0.1803], ["H", 0.6, 0.3086, 0.2042], ["H", 0.3105, 0.6992, 0.8926], ["H", 0.7214, 0.1801, 0.9045], ["H", 0.4316, 0.0437, 0.9189], ["H", 0.275, 0.4162, 0.9117]]}, "structure_after_r2scan": {"lattice_angstrom": [[10.97, 0.0, 0.0], [-5.485, 9.5, 0.0], [0.0, 0.0, 25.904]], "sites_fractional": [["W", 0.2083, 0.6809, 0.053], ["S", 0.8732, 0.347, 0.9918], ["S", 0.8737, 0.3477, 0.1129], ["W", 0.3738, 0.0148, 0.053], ["S", 0.0413, 0.6804, 0.9921], ["S", 0.0407, 0.681, 0.1135], ["W", 0.2069, 0.1797, 0.0521], ["S", 0.8728, 0.8462, 0.9921], ["S", 0.8753, 0.8481, 0.1135], ["W", 0.3738, 0.5133, 0.0531], ["S", 0.0403, 0.1804, 0.9915], ["S", 0.0413, 0.1813, 0.1131], ["W", 0.5412, 0.8468, 0.0534], ["S", 0.2082, 0.5147, 0.9923], ["S", 0.2066, 0.5126, 0.1134], ["W", 0.5419, 0.348, 0.0544], ["S", 0.2072, 0.0135, 0.9914], ["S", 0.2072, 0.0145, 0.113], ["W", 0.7075, 0.6797, 0.0536], ["S", 0.3765, 0.3471, 0.993], ["S", 0.3723, 0.3455, 0.1139], ["W", 0.8746, 0.0139, 0.0529], ["S", 0.5411, 0.6801, 0.9926], ["S", 0.5402, 0.6794, 0.1143], ["W", 0.7078, 0.1806, 0.0531], ["S", 0.3754, 0.8479, 0.9926], ["S", 0.3752, 0.8497, 0.1134], ["W", 0.8734, 0.5137, 0.0526], ["S", 0.5426, 0.1831, 0.9935], ["S", 0.5406, 0.1799, 0.1146], ["W", 0.0411, 0.848, 0.0521], ["S", 0.7066, 0.5137, 0.9925], ["S", 0.7087, 0.5141, 0.1146], ["W", 0.0405, 0.3476, 0.0523], ["S", 0.7071, 0.0127, 0.9928], ["S", 0.7086, 0.0141, 0.114], ["O", 0.6193, 0.2503, 0.3827], ["Ca", 0.3317, 0.226, 0.2392], ["Ca", 0.5456, 0.6283, 0.2461], ["Ca", 0.968, 0.9698, 0.5513], ["Hf", 0.8256, 0.6771, 0.3074], ["Ca", 0.1038, 0.0332, 0.3328], ["O", 0.3827, 0.4987, 0.7741], ["O", 0.3074, 0.9645, 0.6694], ["Ca", 0.9416, 0.4509, 0.7009], ["Hf", 0.4317, 0.5476, 0.4715], ["Ca", 0.3662, 0.406, 0.3491], ["O", 0.3959, 0.062, 0.8875], ["Hf", 0.7221, 0.6183, 0.5291], ["Ca", 0.3348, 0.0998, 0.7492], ["O", 0.5116, 0.5057, 0.5425], ["Ca", 0.6905, 0.913, 0.494], ["O", 0.9066, 0.339, 0.4274], ["O", 0.279, 0.6062, 0.6113], ["Ca", 0.4454, 0.3028, 0.8698], ["O", 0.3613, 0.9134, 0.3532], ["O", 0.837, 0.7047, 0.7378], ["O", 0.6912, 0.0994, 0.536], ["Ca", 0.0268, 0.5628, 0.2495], ["O", 0.5714, 0.8599, 0.2871], ["Ca", 0.1371, 0.4585, 0.4052], ["Hf", 0.1917, 0.9065, 0.4881], ["Ca", 0.4666, 0.0054, 0.5617], ["O", 0.4127, 0.3593, 0.4385], ["O", 0.0061, 0.3707, 0.2165], ["Ca", 0.0512, 0.9065, 0.2191], ["O", 0.3332, 0.71, 0.859], ["Ca", 0.507, 0.691, 0.5949], ["Ca", 0.179, 0.2987, 0.8007], ["O", 0.9514, 0.7509, 0.51], ["O", 0.3894, 0.6071, 0.4031], ["Ca", 0.4885, 0.6191, 0.8429], ["Ca", 0.5142, 0.402, 0.6331], ["O", 0.703, 0.431, 0.4936], ["O", 0.9354, 0.1371, 0.8041], ["O", 0.6209, 0.5018, 0.8364], ["O", 0.6615, 0.6669, 0.4569], ["Ca", 0.6439, 0.4662, 0.4062], ["O", 0.8522, 0.887, 0.3495], ["O", 0.7005, 0.1168, 0.8745], ["O", 0.3296, 0.2009, 0.3233], ["O", 0.055, 0.0931, 0.2551], ["Ca", 0.7669, 0.3363, 0.5751], ["O", 0.3076, 0.4071, 0.8824], ["O", 0.0802, 0.52, 0.3301], ["Ca", 0.2231, 0.6288, 0.5287], ["O", 0.9286, 0.8608, 0.8508], ["O", 0.1712, 0.7155, 0.4524], ["Ca", 0.6855, 0.1958, 0.4576], ["O", 0.2516, 0.6803, 0.2208], ["Ca", 0.8537, 0.6316, 0.8199], ["O", 0.0769, 0.6628, 0.6582], ["O", 0.2862, 0.3242, 0.6323], ["Ca", 0.8843, 0.1161, 0.3946], ["O", 0.5363, 0.4278, 0.2162], ["O", 0.9933, 0.5165, 0.5508], ["O", 0.277, 0.1692, 0.8191], ["O", 0.2161, 0.8208, 0.5597], ["O", 0.2042, 0.0784, 0.5239], ["Ca", 0.1451, 0.3581, 0.5846], ["O", 0.1911, 0.8451, 0.7883], ["Ca", 0.2033, 0.0893, 0.634], ["O", 0.4541, 0.7314, 0.5042], ["Ca", 0.935, 0.5384, 0.4668], ["Ca", 0.0646, 0.2958, 0.2882], ["Ca", 0.181, 0.6307, 0.7872], ["O", 0.2266, 0.4288, 0.494], ["Ca", 0.8012, 0.2353, 0.7971], ["O", 0.9317, 0.484, 0.7881], ["Ca", 0.0739, 0.8284, 0.7142], ["Ca", 0.8965, 0.8234, 0.4274], ["Ca", 0.6032, 0.0551, 0.3364], ["O", 0.9219, 0.0197, 0.4682], ["O", 0.8325, 0.1699, 0.3163], ["O", 0.5099, 0.8957, 0.629], ["Ca", 0.5651, 0.1456, 0.6785], ["O", 0.7969, 0.2574, 0.6525], ["Ca", 0.5795, 0.8652, 0.7308], ["Ca", 0.4868, 0.948, 0.8331], ["O", 0.0447, 0.7958, 0.2936], ["Ca", 0.4445, 0.2711, 0.5184], ["O", 0.6349, 0.8481, 0.8147], ["O", 0.2856, 0.0075, 0.2201], ["Ca", 0.1245, 0.7387, 0.364], ["O", 0.5746, 0.0676, 0.7591], ["Hf", 0.0084, 0.6918, 0.5899], ["O", 0.8148, 0.508, 0.2792], ["O", 0.6121, 0.5823, 0.3314], ["Hf", 0.3027, 0.7807, 0.6535], ["O", 0.5099, 0.2997, 0.708], ["Ca", 0.8405, 0.3803, 0.3438], ["Ca", 0.8144, 0.9833, 0.8677], ["Ca", 0.8889, 0.9259, 0.7691], ["O", 0.8771, 0.6228, 0.3854], ["O", 0.3101, 0.4532, 0.2682], ["Ca", 0.3848, 0.116, 0.3896], ["Ca", 0.7859, 0.7593, 0.6587], ["Ca", 0.4063, 0.83, 0.4286], ["O", 0.1216, 0.255, 0.3759], ["O", 0.7872, 0.9524, 0.6918], ["O", 0.1087, 0.0499, 0.7176], ["Ca", 0.1546, 0.1943, 0.4581], ["O", 0.7925, 0.7656, 0.2442], ["Ca", 0.6062, 0.7697, 0.363], ["Ca", 0.9971, 0.1666, 0.6934], ["Ca", 0.3144, 0.5006, 0.6937], ["O", 0.5233, 0.2207, 0.5889], ["Ca", 0.3574, 0.8802, 0.2642], ["O", 0.7337, 0.7972, 0.5622], ["O", 0.142, 0.9603, 0.4187], ["O", 0.5551, 0.6108, 0.6682], ["O", 0.6422, 0.9744, 0.4135], ["O", 0.0072, 0.8593, 0.6193], ["Ca", 0.7614, 0.0507, 0.6168], ["O", 0.3375, 0.7223, 0.7188], ["Ca", 0.1623, 0.9578, 0.8536], ["Ca", 0.5837, 0.5047, 0.7488], ["O", 0.0927, 0.3853, 0.7237], ["O", 0.9932, 0.1374, 0.6036], ["Ca", 0.809, 0.9741, 0.2701], ["O", 0.7876, 0.5698, 0.5966], ["O", 0.4014, 0.021, 0.4751], ["H", 0.2725, 0.509, 0.2533], ["H", 0.9777, 0.2952, 0.1924], ["H", 0.2604, 0.7097, 0.1854], ["H", 0.626, 0.4376, 0.2261], ["H", 0.285, 0.6878, 0.8916], ["H", 0.6853, 0.1668, 0.9019], ["H", 0.4242, 0.0401, 0.9197], ["H", 0.2569, 0.4183, 0.9104]]}, "definitions": "The barrier for holes is the channel's valence edge less the insulator's, and that for electrons is the insulator's conduction edge less the channel's. By our own rule, the glass's valence edge passes over one filled level for every 20 anions, which in oxides usually puts it 0.2 to 0.7 eV under the highest, and with nitrogen can put it further. Its conduction edge passes over up to as many empty levels that are spread over fewer than ten atoms.", "notes_on_the_results": {"caveats": ["Half or more of this design's stacks partly crystallised, so its mean barriers aren't those of a wholly amorphous insulator."]}, "run_times": ["r²SCAN and HSE06 on the channel in our DFT code, 2 runs (3 to 12 atoms): 22 to 28 s each on 16 vCPUs (AMD EPYC, Intel Xeon).", "melt, quench and vibrations of the glass with PET-MAD, 6 runs (109 atoms): 2,020 to 2,781 s each on 4 vCPUs (AMD EPYC).", "r²SCAN relaxation of the glass in our DFT code, 6 runs (109 atoms): 121 to 894 s each on 16 vCPUs (AMD EPYC).", "levels of the glass in our DFT code, once with HSE06 and twice with dielectric-dependent PBE0, 6 runs (109 atoms): 330 to 530 s each on 16 vCPUs (AMD EPYC).", "melt and quench of the film with PET-MAD, 16 runs (134 atoms): 1,452 to 2,256 s each on 4 vCPUs (AMD EPYC, Intel Xeon).", "relaxation of the sheet on the film with PET-MAD and D3, 16 runs (170 atoms): 357 to 1,421 s each on 4 vCPUs (AMD EPYC, Intel Xeon).", "r²SCAN+rVV10 relaxation of the stack in our DFT code, 16 runs (170 atoms): 91 to 228 s each on 16 vCPUs (AMD EPYC, Intel Xeon)."]}